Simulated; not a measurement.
{"formula": "CeAgTeSe", "space_group": "R-3m", "property": "orbital make-up of the electronic states", "method": {"name": "r²SCAN+rVV10, with Löwdin's projections of the states", "program": "our DFT code", "known_error": "In our tests on 61 crystals, our DFT code and VASP agreed within 0.05 eV on a centre and 1 point on a share nine times in ten, but another choice of orbitals often changes a share by 10 to 60% of itself, and typically moves a centre by 0.1 eV, or by 0.3 for an early metal's d and 0.7 for a metal's p."}, "notes": ["Our DFT code projects the states on free atoms' orbitals, made orthogonal by Löwdin's method, and our own script averages over energy, so counts and shares are approximate.", "A shell's centre is the mean energy of the middle 80% of its filled states, over all its element's atoms, and its marks are the means around their 10% and 90% points. Its count includes its share of the bonds, so a formally empty shell has one too.", "Energies are from the valence-band top, and states are counted down to −12 eV, or −17 for Ce 5d, Te 5s, Te 5p and Se 4p. A shell may have gaps between its marks, so its centre is a mean and needn't be a level. Weight in a distant band can pull a mark far out, and the centre too.", "The shares of the highest filled and the lowest empty state are means over any states that are degenerate with them. Those within 0.3 eV can differ, since a flatter band nearby can outweigh that state.", "The rest of the states lies in shells that aren't named, such as most elements' outer s, or in no orbital, as between the atoms. Most metals' empty p shells aren't projected on, so their neighbours' counts and shares take in part of that weight.", "The d shell of Ce is wide enough to take in part of the neighbours' states, so its weight in the filled states can be too high.", "These states are calculated without spin–orbit coupling, which would split Ce 4f, Se 4p and Te 5p.", "The remaining notes are on the crystal's structure and ground state.", "r²SCAN leaves the 4f electron of trivalent Ce at the Fermi level, which can make an insulator a metal. A partly filled 4f shell has several states in r²SCAN, and a calculation can end in one that is up to 0.1 eV per atom above the lowest.", "r²SCAN+rVV10 can choose the wrong magnetic order, or give one to a crystal that really has none."], "caution": "The crystal's structure or ground state is in some doubt; see the notes after the results.", "structure": {"cell": {"a": 4.735, "c": 35.374}, "sites": [["Ag", "6c", 0, 0, 0.1938], ["Ce", "6c", 0, 0, 0.3897], ["Te", "6c", 0, 0, 0.1128], ["Se", "6c", 0, 0, 0.303]], "relaxed_in": "r²SCAN+rVV10", "starting_structure": "a calculated one from the Alexandria database"}, "values": {"filled_shells": {"Ag 4d": {"electrons_per_atom": 9.9, "centre_eV": -4.52, "lower_mark_eV": -5.2, "upper_mark_eV": -3.1}, "Ce 5d": {"electrons_per_atom": 1.8, "centre_eV": null, "lower_mark_eV": null, "upper_mark_eV": -1.7}, "Ce 4f": {"electrons_per_atom": 1.2, "centre_eV": -0.33, "lower_mark_eV": -2.1, "upper_mark_eV": 0.0}, "Te 5s": {"electrons_per_atom": 1.7, "centre_eV": -11.65, "lower_mark_eV": -11.8, "upper_mark_eV": -9.6}, "Te 5p": {"electrons_per_atom": 4.7, "centre_eV": -3.1, "lower_mark_eV": -5.2, "upper_mark_eV": -1.3}, "Se 4p": {"electrons_per_atom": 4.5, "centre_eV": -2.87, "lower_mark_eV": -4.1, "upper_mark_eV": -1.5}}, "shares_within_0.3_eV_of_the_valence_band_top_percent": {"Ce 4f": 95, "Se 4p": 2, "Ce 5d": 1, "Te 5p": 1, "the rest": 1}, "shares_within_0.3_eV_of_the_conduction_band_bottom_percent": {"Ce 4f": 91, "Ce 5d": 4, "Te 5p": 1, "Se 4p": 1, "the rest": 2}, "shares_of_the_highest_filled_state_percent": {"Ce 4f": 85, "Se 4p": 8, "Te 5p": 3, "Ce 5d": 1, "the rest": 2}, "shares_of_the_lowest_empty_state_percent": {"Ce 4f": 90, "Ce 5d": 6, "Se 4p": 1, "the rest": 3}}, "ground_state": {"method": "r²SCAN+rVV10", "program": "our DFT code", "energy_above_hull_meV_per_atom": 46, "magnetic_order": "antiferromagnetic", "kind_of_order_is_decided_in_this_method": false}, "notes_on_the_results": {"notes": ["Part of Ce 5d lies far down, among the s bands, which pull its lower mark down to −10.9 eV, and can pull its centre too, which comes out at −3.78 eV, so neither is given as a value.", "The remaining notes are on the crystal's structure and ground state.", "The magnetic order is undecided, since the lowest states are too close to rank with confidence.", "Beside the open 4f shell of trivalent Ce, the gap in r²SCAN+rVV10 usually opens at the 4f levels, and one of this size was typically a third of HSE06's in our tests."]}, "run_times": {"this_property": ["Our DFT code, r²SCAN+rVV10 single point with density of states (16 atoms, 72 k-points, 420-point k-mesh for the density of states, spin-polarised): 8.9 min on 16 vCPUs (Intel Xeon)."]}}